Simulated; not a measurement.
{"formula": "NaNpTaO6", "space_group": "P-31c", "property": "effective masses", "method": {"name": "r²SCAN without spin–orbit coupling or phonons, as the bare bands' conductivity masses, averaged over each edge's carriers at 300 K", "program": "The DFT code and BoltzTraP2 26.3.1"}, "notes": ["A carrier's mass is the harmonic mean over directions.", "The distance to the next band is the least at one k-point, among the states within 0.1 eV of the edge.", "A density-of-states mass is that of one band with both spins which would hold as many carriers.", "The moments are held in their order, which a real crystal may have lost at 300 K. Another order, even of nearly the same energy, can halve or double a heavy mass.", "Values are capped at 50 mₑ. A heavier mass is only rough, and the interpolation's noise can make it far too light.", "In reality an actinide's 5f bands are much changed by spin–orbit coupling and by correlation, which are left out, so the figures for any edge that is made of them are only a rough guide.", "The remaining notes are on the crystal's structure and ground state.", "A partly filled 5f shell has several states in r²SCAN, and a calculation can end in one that is up to 0.1 eV per atom above the lowest, with another gap and another ranking of the magnetic orders.", "The ground state's moments on neptunium are the spins alone, without the orbital moments that spin–orbit coupling brings. The real moments on neptunium, and their order, may be quite different, or they may vanish.", "r²SCAN puts the filled 5f levels of neptunium too high and the empty ones too low, so the real gap may be much wider than r²SCAN's, as it was by 1.5 to 2 eV in our tests of three dioxides.", "With spin–orbit coupling a gap in r²SCAN is usually too narrow, so it needn't be nearer the real one than the gap without.", "r²SCAN can choose the wrong magnetic order, or give one to a crystal that really has none."], "caution": "Some of these results are doubtful; see the notes after them.", "structure": {"cell": {"a": 5.49, "c": 9.861}, "sites": [["Na", "2b", 0, 0, 0], ["Np", "2c", "1/3", "2/3", 0.25], ["Ta", "2d", "2/3", "1/3", 0.25], ["O", "12i", 0.0098, 0.378, 0.6428]], "relaxed_in": "r²SCAN", "starting_structure": "a calculated one from the Alexandria database"}, "values": {"electron_mass_mₑ": 18, "electron_masses_by_direction_mₑ": {"in the ab plane": 13, "along c": "over 50"}, "electron_density_of_states_mass_mₑ": 16, "effective_density_of_conduction_states_at_300_K_per_cm3": 1.6e+21, "conduction_bottom_at": "M", "distance_to_the_next_conduction_band_of_its_spin_eV": 0.0, "distance_to_the_conduction_bottom_of_the_other_spin_eV": 0.1, "hole_mass_mₑ": "over 50", "hole_masses_by_direction_mₑ": {"in the ab plane": "over 50", "along c": 32}, "hole_density_of_states_mass_mₑ": 25, "effective_density_of_valence_states_at_300_K_per_cm3": 3.1e+21, "valence_top_at": "Γ", "distance_to_the_next_valence_band_of_its_spin_eV": 0.0, "distance_to_the_valence_top_of_the_other_spin_eV": 0.73}, "ground_state": {"method": "r²SCAN", "program": "dft", "energy_above_hull_meV_per_atom": 81, "magnetic_order": "ferromagnetic", "kind_of_order_is_decided_in_this_method": false}, "notes_on_the_results": {"notes": ["Electrons, whose edge lies at M: 12.7 mₑ in the ab plane and 130 along c, with a harmonic mean of 18.1. Their density-of-states mass, that of one band with both spins which would hold as many carriers as all their valleys do, is 16.0 mₑ. At the edge's own wavevector, the next band of its spin lies 0.03 eV higher. Among the states within 0.1 eV of the edge, that vertical distance falls to zero. The other spin's edge lies about 0.10 eV higher.", "Holes, whose edge lies at Γ: 220 mₑ in the ab plane and 31.8 along c, with a harmonic mean of 74. Their density-of-states mass, that of one band with both spins which would hold as many carriers as all their valleys do, is 25.0 mₑ. At the edge's own wavevector, the next band of its spin lies 0.09 eV lower. Among the states within 0.1 eV of the edge, that vertical distance falls to zero. The other spin's edge lies about 0.73 eV lower.", "The gap of these bands, 1.93 eV, is well under HSE06's, 3.57, so their edges may be other states than the real ones, or have other shapes.", "The interpolation failed our checks on a uniform k-mesh of 320 points, so these masses are from one of 600, with any finer points near the band edges.", "The remaining notes are on the crystal's structure and ground state.", "The magnetic order is undecided, since the lowest states are too close to rank with confidence."], "on_the_method": {"known_error": "We have no test on magnets or on bands as narrow as its electrons' and holes', whose masses depend strongly on the functional, and whose real carriers often hop as small polarons."}}, "run_times": {"this_property": ["r²SCAN single point with band energies, 11 runs (18 atoms, 192 k-points, spin-polarised): from 16 s (bands at 1 k-point) to 2.3 min (bands at 418 k-points) on 16 vCPUs, summing to 9.5 min.", "BoltzTraP2, band interpolation and Boltzmann transport, 2 runs (18 atoms, 16 bands): 7 s (40 irreducible k-points) and 10 s (512 irreducible k-points) on 4 vCPUs (Intel Xeon).", "Together these used 2.5 vCPU-hours."]}}